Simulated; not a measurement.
{"reaction": "TiCl3(OSiH3) → TiCl2(OSiH3) + Cl", "what": "Loss of Cl from trichloro(siloxo)titanium as a radical, in the gas", "ligands": {"OSiH3": "siloxo"}, "about": "Each species is calculated as one uncharged molecule in vacuum, in its lowest form found, whatever its form in a real solid, liquid or vapour. Molecules are chosen to fill series, and some have never been made.", "series": ["Loss of Cl from MCl3(OSiH3) as a radical, in the gas", "Loss of Cl from TiCl3Z as a radical, in the gas"], "method": {"program": "The DFT code, in Gaussian basis sets, with all electrons and scalar relativity (X2C).", "structures": "Shapes, conformers and spins were searched with the learned potential OrbMol-v2. The lowest few of each spin were then relaxed in PBE0-D3(BJ), which also gave the harmonic vibrations. That used x2c-TZVPPall on C and H, and the energies' basis on other atoms.", "energies": "Single points on those structures, each with a search for lower electronic states, in x2c-TZVPPall (quadruple zeta from K on) with added diffuse functions, and with no counterpoise correction. Open shells are unrestricted, and so is a singlet where that lowers it. Each species has the spin that is lowest in ωB97M-V, which is the main method. ωB97M(2) is a double hybrid. Its second-order term can fail badly for a partly filled d shell, above all in the first row.", "CCSD(T)": "On restricted Hartree–Fock orbitals, in x2c-TZVPPall, plus MP2's change on going to x2c-QZVPPall with added diffuse functions. Hf to Hg instead have cc-pwCVTZ-PP and cc-pwCVQZ-PP, with core potentials. The valence is correlated, with any shells just under it, and the rest is frozen. It isn't extrapolated to a complete basis.", "thermal_terms": "An ideal gas at 1 bar, of rigid rotors with PBE0-D3(BJ)'s unscaled harmonic vibrations. The entropy of modes under about 100 cm⁻¹ is damped by Grimme's formula. Only one conformer counts, so entropies and free energies of floppy molecules are rough. All the methods share these terms, and the spin–orbit shift.", "charges_and_bond_orders": "Intrinsic charges and spin populations come from the DFT code's own form of intrinsic atomic orbitals, and bond orders are Wiberg–Mayer indices in similar orbitals.", "spin_orbit_coupling": "Only degenerate radicals' first-order lowering is counted, from their PBE0 orbitals, or for a free atom from the DFT code's built-in PBE atom."}, "check_against_measurements": "On 30 measured transition metals' bond enthalpies (nearly all to F, Cl or methyl, and none of them to Zr or Hf), ωB97M-V is off by a mean of 18 kJ/mol (4.8%), and passes the marks that were set beforehand. Its changes between like molecules are 23% off, and 47 of the 49 clear ones have the right sign. The other methods' mean errors are PBE0-D3(BJ) 3.7%, r²SCAN-D4 6.2%, ωB97M(2) 5.3%, CCSD(T) 3.8% on 25. CCSD(T)'s leaves out 1 case with a free Cu atom or opposed spins, withheld by a rule made after this check showed that such values can be far off.", "check_of_the_search": "Of 139 random reactions that were searched again, with 2.5 times the effort and other random starts, 0 of 263 species and 2 of 32 saddles came out over 4 kJ/mol lower. The largest fall in a barrier was 41 kJ/mol (13%). The reaction enthalpies moved by a mean of 0.1 kJ/mol (0.04%). That leaves out 1 whose repeat hadn't ended.", "products_less_reactants": {"enthalpy_at_298_K_kJ_per_mol": {"ωB97M-V": 366.3, "PBE0-D3(BJ)": 382.0, "r²SCAN-D4": 415.4, "ωB97M(2)": 388.0, "CCSD(T)": 385.0}, "agreement": "The 5 values agree on its sign. They span 49 kJ/mol, or 13% of ωB97M-V's.", "its_parts_kJ_per_mol": {"ωB97M-V electronic energy": 372.7, "spin–orbit shift": -3.7, "PBE0-D3(BJ) zero-point energy": -5.5, "heating to 298 K": 2.7}, "PBE0-D3(BJ)_entropy_at_298_K_J_per_mol_K": 152, "ωB97M-V_Gibbs_energy_at_1_bar_kJ_per_mol": {"298 K": 321, "500 K": 290, "700 K": 259}, "D3(BJ)_dispersion's_part_of_PBE0's_value_kJ_per_mol": 9.2}, "the_broken_bond_in_PBE0-D3(BJ)": {"ligand": "Cl", "distances_Å": {"Ti–Cl": 2.181}, "bond_order": 1.02, "relaxed_force_constant_N_per_m": 254, "ligand's_intrinsic_charge_e": -0.34, "ligand's_Bader_charge_e": -0.55, "electronic_energy_to_part_the_unrelaxed_fragments_kJ_per_mol": 422, "their_relaxation_afterwards_kJ_per_mol": {"the rest": -34, "the ligand": 0}}, "ceilings_on_the_rate": {"method": "A rough ceiling, as no path was searched: the equilibrium constant, times the rate at which the two products would rejoin if every collision of hard spheres 5 Å across did so, and at most kT/h. A barrier to rejoining, a change of spin or the need to line up makes the real rate lower, perhaps by powers of ten. It's the forward rate alone, in the high-pressure limit, so a small molecule at a reactor's pressure can be far slower, and a surface far faster. The rates aren't checked against measurements, and an error of 10 kJ/mol changes one 8-fold at 300 °C. The methods share their entropies, whose error can be tenfold too, and isn't in the spread.", "200 °C": {"log10_of_the_rate_per_s": {"ωB97M-V": -22.6, "PBE0-D3(BJ)": -24.4, "r²SCAN-D4": -28.1, "ωB97M(2)": -25.0, "CCSD(T)": -24.7}, "spread_across_methods_in_powers_of_ten": 5.4, "in_ωB97M-V": {"set_by": "the products' parting", "ΔH_kJ_per_mol": 366, "log10_of_the_prefactor_of_exp(−ΔH/RT)_per_s": 17.8}}, "300 °C": {"log10_of_the_rate_per_s": {"ωB97M-V": -15.6, "PBE0-D3(BJ)": -17.0, "r²SCAN-D4": -20.1, "ωB97M(2)": -17.6, "CCSD(T)": -17.3}, "spread_across_methods_in_powers_of_ten": 4.5, "in_ωB97M-V": {"set_by": "the products' parting", "ΔH_kJ_per_mol": 366, "log10_of_the_prefactor_of_exp(−ΔH/RT)_per_s": 17.8}}, "400 °C": {"log10_of_the_rate_per_s": {"ωB97M-V": -10.7, "PBE0-D3(BJ)": -11.9, "r²SCAN-D4": -14.5, "ωB97M(2)": -12.4, "CCSD(T)": -12.1}, "spread_across_methods_in_powers_of_ten": 3.8, "in_ωB97M-V": {"set_by": "the products' parting", "ΔH_kJ_per_mol": 366, "log10_of_the_prefactor_of_exp(−ΔH/RT)_per_s": 17.7}}}, "species": [{"species": "TiCl3(OSiH3)", "name": "trichloro(siloxo)titanium", "formula": "H3Cl3OSiTi", "spin": "singlet", "starts_relaxed": {"by the learned potential": 16, "by DFT, until clearly higher": 2}, "in_PBE0-D3(BJ)": {"bonds_to_the_centre": [{"ligand": "Cl", "count": 3, "distances_Å": {"Ti–Cl": 2.181}, "bond_order": 1.02, "relaxed_force_constant_N_per_m": 254, "ligand's_intrinsic_charge_e": -0.34}, {"ligand": "OSiH3", "count": 1, "distances_Å": {"Ti–O": 1.742}, "bond_order": 1.13, "relaxed_force_constant_N_per_m": 472, "ligand's_intrinsic_charge_e": -0.26}], "angles_degrees": {"Cl–Ti–Cl": [110], "Cl–Ti–O": [109]}, "centre's_charge_e": {"intrinsic": 1.28, "Bader": 2.15}, "dipole_moment_D": 2.43, "highest_filled_level_eV": -9.26, "orbital_gap_eV": 6.13, "zero_point_energy_kJ_per_mol": 88.6, "entropy_at_298_K_J_per_mol_K": 416, "strongest_harmonic_infrared_bands_[cm⁻¹,km/mol]": [[501, 302], [937, 842], [947, 113], [1063, 468], [2249, 183]], "atoms_Å": "Ti 0.000 0.000 0.000; Cl 1.663 0.203 1.397; Cl -1.268 1.772 0.079; Cl -1.169 -1.780 0.471; Si 1.200 -0.290 -3.166; O 0.635 -0.157 -1.614; H 0.681 0.856 -3.947; H 2.680 -0.268 -3.123; H 0.711 -1.570 -3.727"}}, {"species": "TiCl2(OSiH3)", "name": "dichloro(siloxo)titanium", "formula": "H3Cl2OSiTi", "spin": "doublet", "⟨S²⟩_in_ωB97M-V": 0.752, "starts_relaxed": {"by the learned potential": 24, "by DFT, until clearly higher": 5}, "in_PBE0-D3(BJ)": {"bonds_to_the_centre": [{"ligand": "Cl", "count": 2, "distances_Å": {"Ti–Cl": 2.21}, "bond_order": 0.92, "relaxed_force_constant_N_per_m": 232, "ligand's_intrinsic_charge_e": -0.44}, {"ligand": "OSiH3", "count": 1, "distances_Å": {"Ti–O": 1.775}, "bond_order": 1.03, "relaxed_force_constant_N_per_m": 425, "ligand's_intrinsic_charge_e": -0.36}], "angles_degrees": {"Cl–Ti–Cl": [122], "Cl–Ti–O": [119]}, "centre's_charge_e": {"intrinsic": 1.25, "Bader": 1.87}, "centre's_intrinsic_spin_population": 1.07, "dipole_moment_D": 2.18, "highest_filled_level_eV": -7.13, "orbital_gap_eV": 4.48, "zero_point_energy_kJ_per_mol": 83.1, "entropy_at_298_K_J_per_mol_K": 403, "strongest_harmonic_infrared_bands_[cm⁻¹,km/mol]": [[495, 169], [716, 101], [951, 918], [1052, 458], [2235, 301]], "atoms_Å": "Ti 0.000 0.000 0.000; Cl 1.015 -1.947 -0.255; Cl -0.731 1.170 -1.728; Si -0.449 1.233 3.163; O -0.234 0.641 1.638; H -1.902 1.370 3.422; H 0.213 2.556 3.260; H 0.154 0.292 4.137"}}, {"species": "Cl", "name": "chlorine atom", "formula": "Cl", "smiles": "[Cl]", "spin": "doublet", "⟨S²⟩_in_ωB97M-V": 0.752}], "run_times": ["search over shapes, conformers and spins, with the learned potential OrbMol-v2, 2 runs (8 to 9 atoms): 30 to 31 s each on 4 vCPUs (AMD EPYC).", "PBE0-D3(BJ) relaxations and vibrations, in the DFT code, 3 runs (1 to 9 atoms): 5 to 1,498 s each on 4 vCPUs (AMD EPYC, Intel Xeon).", "single points in four functionals, with PBE0's charges and bond orders, in the DFT code, 3 runs (1 to 9 atoms): 7 to 140 s each on 4 vCPUs (AMD EPYC, Intel Xeon).", "CCSD(T) in a triple-zeta basis, and MP2 in a quadruple-zeta one, in the DFT code, 2 runs (8 to 9 atoms): 74 to 323 s each on 16 vCPUs (AMD EPYC).", "CCSD(T) in a triple-zeta basis, and MP2 in a quadruple-zeta one, in the DFT code (1 atoms): 4 s on 4 vCPUs (AMD EPYC).", "PBE0-D3(BJ) single points of the two unrelaxed fragments, in the DFT code (8 atoms): 13 s on 4 vCPUs (AMD EPYC)."]}